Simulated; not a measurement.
{"formula": "GdAgGe", "space_group": "P-62m", "property": "electric field gradients and quadrupole couplings", "method": {"name": "r²SCAN", "program": "dft", "known_error": "In our tests on 74 crystals, none a known magnet or with a U, 83 quadrupole couplings lay typically 10% from the measured ones, but small ones can be far off, and in four salts with nearly degenerate d orbitals Fe's Mössbauer splittings were mostly 1.6 to 3 times too large."}, "notes": ["The gradients are for atoms at rest. Vzz is the tensor's principal value of largest size. A coupling is the size of eQVzz/h, for the isotope's tabulated quadrupole moment Q (Stone, IAEA, INDC(NDS)-0833, 2021). A site's number counts its element's sites in the structure's order.", "Spin–orbit coupling is left out, which can move the gradients at and beside Gd. In our tests it moved some heavy elements' by next to nothing, and Bi's in Bi₂Se₃ by over half.", "The gradient at Gd is less sure than the known error says: in our tests on three metals, Gd's was 0.4 to 1.6 times the measured one.", "The remaining notes are on the crystal's structure and ground state.", "r²SCAN can choose the wrong magnetic order in a metal."], "caution": "Some of these results are doubtful; see the notes after them.", "structure": {"cell": {"a": 7.19, "c": 4.241}, "sites": [["Gd", "3f", 0.4153, 0, 0], ["Ag", "3g", 0.7502, 0, 0.5], ["Ge", "1a", 0, 0, 0], ["Ge", "2d", "1/3", "2/3", 0.5]], "relaxed_in": "r²SCAN", "starting_structure": "a measured one from the Crystallography Open Database"}, "values": {"sites": {"Gd": {"Vzz_1e21_V_per_m2": 7.26, "asymmetry": 0.43, "Vzz_axis": "at right angles to c (towards a neighbouring Ge)", "isotope": "155Gd", "quadrupole_coupling_size_MHz": 223, "highest_NQR_line_MHz": 115}, "Ag": {"Vzz_1e21_V_per_m2": -1.58, "asymmetry": 0.34}, "Ge1": {"Vzz_1e21_V_per_m2": 5.18, "asymmetry": 0.05, "isotope": "73Ge", "quadrupole_coupling_size_MHz": 24.5, "highest_NQR_line_MHz": 4.09}, "Ge2": {"Vzz_1e21_V_per_m2": -7.8, "asymmetry": 0.02, "isotope": "73Ge", "quadrupole_coupling_size_MHz": 37.0, "highest_NQR_line_MHz": 6.16}}}, "ground_state": {"method": "r²SCAN", "program": "dft", "energy_above_hull_meV_per_atom": 0, "magnetic_order": "antiferromagnetic", "kind_of_order_is_decided_in_this_method": false}, "notes_on_the_results": {"notes": ["At Ag, Ge1 and Ge2, a coarser mesh of k-points may change the gradient by up to a quarter, or by 0.04 × 10²¹ V/m² where it is small.", "The gradients are those of the magnetic state, whose order, uneven filling of the orbitals or slight distortion can give a site a gradient or an asymmetry that the structure's symmetry forbids. Where it makes a site's atoms differ, the largest is given. Vzz runs from +7.01 to +7.26 at Gd, from −1.58 to −1.50 at Ag and from −7.80 to −7.41 at Ge2. An NQR line leaves out the hyperfine field of that order, which would split it.", "The remaining notes are on the crystal's structure and ground state.", "Learned potentials relaxed some other structures of this formula and put them higher, and DFT didn't calculate them, so one may still be lower.", "The magnetic order is undecided, since the lowest states are too close to rank with confidence."]}, "run_times": {"this_property": ["r²SCAN single point with electric field gradients, 2 runs (18 atoms, spin-polarised): 98 s (240 k-points) and 3.5 min (504 k-points) on 16 vCPUs (AMD EPYC)."]}}